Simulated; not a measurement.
{"formula": "CaAs", "space_group": "P-62m", "property": "shifts of the vibrations at Γ with pressure", "method": {"name": "harmonic modes at Γ, from force constants by displacements in r²SCAN+rVV10, in cells with 1% less and more volume, with the shape and atoms relaxed", "program": "The DFT code, with our own scripts for the modes and their slopes", "known_error": "In our tests on 14 insulators without moments, half of 62 measured slopes, all under 10 cm⁻¹ per GPa, were met within 0.4, and nine in ten within 1.1."}, "notes": ["A Grüneisen parameter is −d ln ν/d ln V, and a slope is that times the frequency over the bulk modulus, both at zero pressure and 0 K.", "In our tests, two codes' Grüneisen parameters differed by up to 0.15 for lines above 170 cm⁻¹, and mostly by up to 0.4 for those from 90 to 150, and none under 90 was compared. For a line near 90 cm⁻¹ that pressure softens fast, they were −5.9 and −4.4.", "Polar modes are taken at their transverse frequencies.", "In our tests on 20 non-magnetic metals in r²SCAN, 1.5 times the k-points along each axis changed the highest line's Grüneisen parameter by 3% or less in 18, and by 10 and 14% in the other two.", "The k-points can move a metal's low modes far: in our tests a denser mesh raised one by half in one metal, and made a large imaginary one real in another."], "caution": "Some of these results are doubtful; see the notes after them.", "values": {"highest_mode_slope_cm-1_per_GPa": 6.2, "highest_mode_gruneisen_parameter": 1.27, "least_gruneisen_parameter_of_modes_from_50_cm-1": 0.5, "modes": [{"frequency_cm-1": 94, "symmetry": "A1″", "allowed_in": "neither Raman nor infrared", "gruneisen_parameter": 1.9, "slope_cm-1_per_GPa": 3.5, "kinetic_energy_and_motion": "As 100%; shifts As₂ groups"}, {"frequency_cm-1": 96, "symmetry": "A2″", "allowed_in": "infrared", "gruneisen_parameter": 1.8, "slope_cm-1_per_GPa": 3.4, "kinetic_energy_and_motion": "As 100%; shifts As₂ groups"}, {"frequency_cm-1": 111, "symmetry": "E″", "allowed_in": "Raman", "gruneisen_parameter": 1.6, "slope_cm-1_per_GPa": 3.3, "kinetic_energy_and_motion": "As 99%; turns As₂ groups"}, {"frequency_cm-1": 116, "symmetry": "E″", "allowed_in": "Raman", "gruneisen_parameter": 0.5, "slope_cm-1_per_GPa": 1.1, "kinetic_energy_and_motion": "As 83%, Ca 17%; turns As₂ groups"}, {"frequency_cm-1": 121, "symmetry": "E′", "allowed_in": "Raman and infrared", "gruneisen_parameter": 0.7, "slope_cm-1_per_GPa": 1.6, "kinetic_energy_and_motion": "As 78%, Ca 22%; shifts As₂ groups"}, {"frequency_cm-1": 126, "symmetry": "E″", "allowed_in": "Raman", "gruneisen_parameter": 0.6, "slope_cm-1_per_GPa": 1.4, "kinetic_energy_and_motion": "As 87%; turns As₂ groups"}, {"frequency_cm-1": 127, "symmetry": "E′", "allowed_in": "Raman and infrared", "gruneisen_parameter": 0.7, "slope_cm-1_per_GPa": 1.7, "kinetic_energy_and_motion": "As 77%, Ca 23%; shifts As₂ groups"}, {"frequency_cm-1": 136, "symmetry": "A2′", "allowed_in": "neither Raman nor infrared", "gruneisen_parameter": 0.6, "slope_cm-1_per_GPa": 1.5, "kinetic_energy_and_motion": "Ca 68%, As 32%"}, {"frequency_cm-1": 145, "symmetry": "A1′", "allowed_in": "Raman", "gruneisen_parameter": 0.9, "slope_cm-1_per_GPa": 2.5, "kinetic_energy_and_motion": "Ca 76%, As 24%"}, {"frequency_cm-1": 167, "symmetry": "E″", "allowed_in": "Raman", "gruneisen_parameter": 2.1, "slope_cm-1_per_GPa": 6.8, "kinetic_energy_and_motion": "Ca 86%"}, {"frequency_cm-1": 168, "symmetry": "A2″", "allowed_in": "infrared", "gruneisen_parameter": 1.8, "slope_cm-1_per_GPa": 5.9, "kinetic_energy_and_motion": "Ca 65%, As 35%"}, {"frequency_cm-1": 180, "symmetry": "E″", "allowed_in": "Raman", "gruneisen_parameter": 1.79, "slope_cm-1_per_GPa": 6.2, "kinetic_energy_and_motion": "Ca 82%, As 18%"}, {"frequency_cm-1": 181, "symmetry": "E′", "allowed_in": "Raman and infrared", "gruneisen_parameter": 2.03, "slope_cm-1_per_GPa": 7.1, "kinetic_energy_and_motion": "Ca 93%"}, {"frequency_cm-1": 199, "symmetry": "E′", "allowed_in": "Raman and infrared", "gruneisen_parameter": 1.84, "slope_cm-1_per_GPa": 7.1, "kinetic_energy_and_motion": "Ca 79%, As 21%"}, {"frequency_cm-1": 212, "symmetry": "E′", "allowed_in": "Raman and infrared", "gruneisen_parameter": 1.85, "slope_cm-1_per_GPa": 7.6, "kinetic_energy_and_motion": "Ca 72%, As 28%"}, {"frequency_cm-1": 213, "symmetry": "A1′", "allowed_in": "Raman", "gruneisen_parameter": 0.74, "slope_cm-1_per_GPa": 3.1, "kinetic_energy_and_motion": "As 93%; stretches As–As"}, {"frequency_cm-1": 219, "symmetry": "E′", "allowed_in": "Raman and infrared", "gruneisen_parameter": 1.57, "slope_cm-1_per_GPa": 6.7, "kinetic_energy_and_motion": "Ca 76%, As 24%"}, {"frequency_cm-1": 226, "symmetry": "A2′", "allowed_in": "neither Raman nor infrared", "gruneisen_parameter": 1.25, "slope_cm-1_per_GPa": 5.5, "kinetic_energy_and_motion": "As 66%, Ca 34%; stretches As–As"}, {"frequency_cm-1": 227, "symmetry": "A1′", "allowed_in": "Raman", "gruneisen_parameter": 1.09, "slope_cm-1_per_GPa": 4.8, "kinetic_energy_and_motion": "Ca 75%, As 25%"}, {"frequency_cm-1": 229, "symmetry": "A2″", "allowed_in": "infrared", "gruneisen_parameter": 1.1, "slope_cm-1_per_GPa": 4.9, "kinetic_energy_and_motion": "Ca 99%"}, {"frequency_cm-1": 235, "symmetry": "A2′", "allowed_in": "neither Raman nor infrared", "gruneisen_parameter": 1.21, "slope_cm-1_per_GPa": 5.5, "kinetic_energy_and_motion": "Ca 98%"}, {"frequency_cm-1": 253, "symmetry": "A1′", "allowed_in": "Raman", "gruneisen_parameter": 1.27, "slope_cm-1_per_GPa": 6.2, "kinetic_energy_and_motion": "As 59%, Ca 41%; stretches As–As"}], "bulk_modulus_GPa": 52, "percent_change_of_axes_for_1_percent_of_volume": {"a": 0.33, "c": 0.35}}, "structure": {"cell": {"a": 7.831, "c": 5.884}, "sites": [["Ca", "3f", 0.3156, 0, 0], ["Ca", "3g", 0.6496, 0, 0.5], ["As", "2e", 0, 0, 0.2879], ["As", "4h", "1/3", "2/3", 0.2171]], "relaxed_in": "r²SCAN+rVV10", "starting_structure": "a measured one from the Crystallography Open Database"}, "ground_state": {"method": "r²SCAN+rVV10", "program": "dft", "energy_above_hull_meV_per_atom": 0, "magnetic_order": "none"}, "notes_on_the_results": {"notes": ["Its harmonic spectrum, by frozen waves, isn't settled, since in the runs for the forces the crystal didn't keep the energy or the gap with which it relaxed. So its stability isn't known, and the same may have spoilt the numbers here.", "The remaining notes are on the crystal's structure and ground state.", "Learned potentials relaxed some other structures of this formula and put them higher, and DFT didn't calculate them, so one may still be lower.", "In r²SCAN+rVV10, a gap as narrow as this crystal's is often half the real one, or less."]}, "run_times": {"this_property": ["r²SCAN+rVV10 relaxation in a fixed cell, 5 runs (12 atoms, 175 k-points): from 10 s (1 step) to 22 s (3 steps) on 16 vCPUs, summing to 80 s.", "r²SCAN+rVV10 finite-difference Γ-point phonons with their ground state, 3 runs (12 atoms, 441 k-points): 6.2 to 7.9 min each on 16 vCPUs (AMD EPYC), summing to 21 min.", "Together these used 5.9 vCPU-hours."]}}